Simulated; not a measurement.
{"formula": "RbNdCr2O8", "space_group": "P-3m1", "property": "refractive index and optical absorption", "method": {"name": "r²SCAN by independent particles, moved to HSE06's gap, without excitons, local fields, phonons or spin–orbit coupling", "program": "our DFT code", "known_error": "We have no test with 4f electrons held in the core, and in our tests on 54 other crystals with direct gaps over 1.2 eV, it missed the refractive index measured below the gap by 3% on average."}, "notes": ["The 4f electrons of Nd are held in the core, so every transition from or to them is missing, and the real crystal can absorb light below these onsets.", "The chromate ion also absorbs light below this gap, by an excitation within the ion, so the gap is no edge of absorption. The onsets and the Abbe number are then too high, and the index too low.", "The onsets share the error of HSE06's gap. We have no test on chromates, and in our tests on 35 oxides of other early transition metals with wide gaps, HSE06 lay 1.0 eV above the measured edge of absorption on average.", "The remaining notes are on the crystal's structure and ground state.", "Nd is calculated as trivalent, with its 4f electrons held in the core, so their moment and levels are left out. Its PAW file is pslibrary's, regenerated with an added f projector that was set by agreement with VASP.", "The gap in r²SCAN is usually too narrow, but the 4f levels that are left out, above all Pr's and Tb's, can really lie inside a wide gap, and make the real one narrower still."], "structure": {"cell": {"a": 5.82, "c": 7.93}, "sites": [["Rb", "1a", 0, 0, 0], ["Nd", "1b", 0, 0, 0.5], ["Cr", "2d", "1/3", "2/3", 0.2411], ["O", "2d", "1/3", "2/3", 0.0401], ["O", "6i", 0.1785, 0.8215, 0.3102]], "relaxed_in": "r²SCAN", "starting_structure": "a calculated one from the Alexandria database"}, "values": {"refractive_index_at_long_wavelengths": 1.87, "electronic_permittivity": 3.48, "refractive_index_at_589_nm": 1.94, "refractive_index_at_589_nm_by_polarisation": {"across c": 1.92, "along c": 1.96}, "birefringence_at_long_wavelengths": 0.038, "birefringence_at_589_nm": 0.034, "abbe_number": 17, "onset_of_direct_absorption_at_1_per_μm_eV": 4.16, "onset_above_band_gap_eV": 0.08, "onset_of_direct_absorption_at_10_per_μm_eV": 4.22, "direct_absorption_at_589_nm_per_μm": 0, "efficiency_of_an_ideal_solar_cell_0.5_μm_thick_by_direct_absorption_percent": 0.0}, "ground_state": {"method": "r²SCAN", "program": "our DFT code", "energy_above_hull_meV_per_atom": 8, "magnetic_order_without_4f_moments": "none"}, "notes_on_the_results": {"notes": ["Every transition is moved up by 1.08 eV, which makes the least direct gap 4.08 eV, as in HSE06. That is also its band gap.", "The transition across r²SCAN's least direct gap, at Γ, is forbidden or nearly so: its Kane energy 2|p|²/m is under 0.01 eV. The first transition at that point whose mean Kane energy is 1 eV or more lies 0.11 eV higher.", "The polarisations' onsets lie close together: their spread, from where one reaches 1 per μm to where all do, is 0.01 eV.", "Up to 11 eV, the mean ε₂, smoothed by 0.1 eV, has peaks of 6.7 at 4.6 eV, 4.2 at 6.3 eV and 5.0 at 7.7 eV."]}, "run_times": {"this_property": ["Our DFT code, HSE06 single point with band energies (12 atoms, 48 k-points, bands at 4 k-points): 43 s on 16 vCPUs (Intel Xeon).", "Our DFT code, r²SCAN single point with independent-particle optics (12 atoms, 100 k-points, 109 bands, k·p interpolation between the k-points): 62 s on 4 vCPUs (Intel Xeon).", "Our DFT code, r²SCAN single point with independent-particle optics (12 atoms, 100 k-points, 1 k-point for the optics, 37 empty bands): 21 s on 4 vCPUs (Intel Xeon).", "Together these used 17 vCPU-minutes."]}}